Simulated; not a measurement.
{"formula": "NaLiTlBr3", "space_group": "P2_1/m", "property": "electric field gradients and quadrupole couplings", "method": {"name": "r²SCAN+rVV10", "program": "dft", "known_error": "In our tests on 74 crystals, 83 quadrupole couplings of various elements lay typically 10% from the measured ones, and within 25% four times in five, though small ones can be far off."}, "notes": ["The gradients are for atoms at rest. Vzz is the tensor's principal value of largest size. A coupling is the size of eQVzz/h, for the isotope's tabulated quadrupole moment Q (Stone, IAEA, INDC(NDS)-0833, 2021). A site's number counts its element's sites in the structure's order.", "Spin–orbit coupling is left out, which can move the gradients at and beside Tl. In our tests it moved some heavy elements' by next to nothing, and Bi's in Bi₂Se₃ by over half.", "We haven't compared a gradient at Tl with measurement, so the known error doesn't cover it.", "The remaining notes are on the crystal's structure and ground state.", "Without spin–orbit coupling, the gap in r²SCAN+rVV10 of a halide of Tl or Pb is typically about 10% too narrow.", "With spin–orbit coupling a gap in r²SCAN+rVV10 is usually too narrow, so it needn't be nearer the real one than the gap without."], "caution": "Some of these results are doubtful; see the notes after them.", "structure": {"cell": {"a": 8.769, "b": 4.318, "c": 9.519, "beta": 104.9}, "sites": [["Na", "2e", 0.1626, 0.25, 0.1362], ["Li", "2e", 0.594, 0.25, 0.6097], ["Tl", "2e", 0.7039, 0.25, 0.2284], ["Br", "2e", 0.0468, 0.25, 0.8238], ["Br", "2e", 0.3046, 0.25, 0.4672], ["Br", "2e", 0.607, 0.25, 0.8714]], "relaxed_in": "r²SCAN+rVV10", "starting_structure": "a calculated one from the Alexandria database"}, "values": {"sites": {"Na": {"Vzz_1e21_V_per_m2": -0.128, "asymmetry": 0.93, "isotope": "23Na", "quadrupole_coupling_size_MHz": 0.321, "highest_NQR_line_MHz": 0.182}, "Li": {"Vzz_1e21_V_per_m2": 0.036, "asymmetry": 0.25, "isotope": "7Li", "quadrupole_coupling_size_MHz": 0.035, "highest_NQR_line_MHz": 0.018}, "Tl": {"Vzz_1e21_V_per_m2": 5.76, "asymmetry": 0.43}, "Br1": {"Vzz_1e21_V_per_m2": -5.73, "asymmetry": 0.14, "Vzz_axis": "towards a neighbouring Na", "isotope": "79Br", "quadrupole_coupling_size_MHz": 42.8, "highest_NQR_line_MHz": 21.5}, "Br2": {"Vzz_1e21_V_per_m2": 3.13, "asymmetry": 0.62, "Vzz_axis": "along b", "isotope": "79Br", "quadrupole_coupling_size_MHz": 23.4, "highest_NQR_line_MHz": 12.4}, "Br3": {"Vzz_1e21_V_per_m2": 4.15, "asymmetry": 0.17, "Vzz_axis": "at 12° to its shortest bond (to Li)", "isotope": "79Br", "quadrupole_coupling_size_MHz": 31.0, "highest_NQR_line_MHz": 15.6}}}, "ground_state": {"method": "r²SCAN+rVV10", "program": "dft", "energy_above_hull_meV_per_atom": 39, "magnetic_order": "none"}, "notes_on_the_results": {"notes": ["By Löwdin's projections, Br1's p orbital along the axis of Vzz holds 1.92 electrons, and the two across it 1.83 each on average; Br2's p orbital along the axis of Vzz holds 1.88 electrons, and the two across it 1.90 each on average; Br3's p orbital along the axis of Vzz holds 1.84 electrons, and the two across it 1.87 each on average. These counts move charge from anions to cations, so they compare only between sites with like neighbours, and to about 0.03 electron. In our tests an imbalance of under 0.2 electron followed the gradient poorly.", "Where the asymmetry is near 1, Vzz's sign and axis say little."]}, "run_times": {"this_property": ["r²SCAN+rVV10 single point with electric field gradients (12 atoms, 120 k-points): 8 s on 16 vCPUs (Intel Xeon).", "r²SCAN+rVV10 single point (12 atoms, 120 k-points): 9 s on 16 vCPUs (Intel Xeon).", "Together these used 4.5 vCPU-minutes."]}}